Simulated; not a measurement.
{"formula": "K5SiO4(OH)", "space_group": "C2/m", "property": "electric field gradients and quadrupole couplings", "method": {"name": "r²SCAN", "program": "dft", "known_error": "In our tests on 74 crystals, 83 quadrupole couplings of various elements lay typically 10% from the measured ones, and within 25% four times in five, though small ones can be far off."}, "notes": ["The gradients are for atoms at rest. Vzz is the tensor's principal value of largest size. A coupling is the size of eQVzz/h, for the isotope's tabulated quadrupole moment Q (Stone, IAEA, INDC(NDS)-0833, 2021). A site's number counts its element's sites in the structure's order.", "Our tests had no ²H. Where water or a CH₃, NH₃ or NH₄ group turns, a measured coupling is an average, and can be far smaller.", "The remaining notes are on the crystal's structure and ground state.", "The gap in r²SCAN is typically 20 to 30% too narrow, by our tests."], "caution": "Some of these results are doubtful; see the notes after them.", "values": {"sites": {"K1": {"Vzz_1e21_V_per_m2": -2.25, "asymmetry": 0.3, "Vzz_axis": "at 81° to its shortest bond (to O)", "isotope": "39K", "quadrupole_coupling_size_MHz": 3.28, "highest_NQR_line_MHz": 1.66}, "K2": {"Vzz_1e21_V_per_m2": 2.29, "asymmetry": 0.23, "Vzz_axis": "along b", "isotope": "39K", "quadrupole_coupling_size_MHz": 3.34, "highest_NQR_line_MHz": 1.68}, "K3": {"Vzz_1e21_V_per_m2": -3.47, "asymmetry": 0.75, "Vzz_axis": "towards a neighbouring O", "isotope": "39K", "quadrupole_coupling_size_MHz": 5.06, "highest_NQR_line_MHz": 2.76}, "K4": {"Vzz_1e21_V_per_m2": 3.22, "asymmetry": 0.15, "Vzz_axis": "at 85° to its shortest bond (to O)", "isotope": "39K", "quadrupole_coupling_size_MHz": 4.69, "highest_NQR_line_MHz": 2.35}, "H": {"Vzz_1e21_V_per_m2": 4.64, "asymmetry": 0.01, "isotope": "2H", "quadrupole_coupling_size_MHz": 0.321, "highest_NQR_line_MHz": 0.241}, "Si": {"Vzz_1e21_V_per_m2": -0.34, "asymmetry": 0.9}, "O1": {"Vzz_1e21_V_per_m2": 14.8, "asymmetry": 0.06, "isotope": "17O", "quadrupole_coupling_size_MHz": 9.18, "highest_NQR_line_MHz": 2.75}, "O2": {"Vzz_1e21_V_per_m2": 3.86, "asymmetry": 0.02, "isotope": "17O", "quadrupole_coupling_size_MHz": 2.39, "highest_NQR_line_MHz": 0.716}, "O3": {"Vzz_1e21_V_per_m2": 3.08, "asymmetry": 0.04, "isotope": "17O", "quadrupole_coupling_size_MHz": 1.91, "highest_NQR_line_MHz": 0.572}, "O4": {"Vzz_1e21_V_per_m2": 3.74, "asymmetry": 0.41, "isotope": "17O", "quadrupole_coupling_size_MHz": 2.31, "highest_NQR_line_MHz": 0.673}}}, "structure": {"cell": {"a": 7.041, "b": 10.273, "c": 11.445, "beta": 106.68}, "sites": [["K", "4g", 0, 0.1908, 0], ["K", "4i", 0.2232, 0, 0.4655], ["K", "4i", 0.2897, 0, 0.8993], ["K", "8j", 0.1531, 0.2605, 0.3046], ["H", "4h", 0, 0.292, 0.5], ["Si", "4i", 0.3299, 0, 0.1976], ["O", "4h", 0, 0.1982, 0.5], ["O", "4i", 0.0982, 0, 0.2031], ["O", "4i", 0.4854, 0, 0.3358], ["O", "8j", 0.1277, 0.3697, 0.8759]], "relaxed_in": "r²SCAN", "starting_structure": "a guess, made by putting other elements into another crystal's structure, and relaxing or resizing it with learned potentials"}, "ground_state": {"method": "r²SCAN", "program": "dft", "energy_above_hull_meV_per_atom": 0, "magnetic_order": "none"}, "notes_on_the_results": {"notes": ["Where the asymmetry is near 1, Vzz's sign and axis say little."]}, "run_times": {"this_property": ["r²SCAN single point with electric field gradients (24 atoms, 96 k-points): 11 s on 16 vCPUs (Intel Xeon)."]}}